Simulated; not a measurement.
{"formula": "Ba4GeP", "space_group": "P4/mmm", "property": "relaxed structure and formation energy", "method": {"name": "r²SCAN", "program": "dft", "known_error": "On alloys and other crystals with few anions or none in our tests, it missed measured formation enthalpies by 0.05 eV per atom and volumes by 1.5% on average. Its competing phases and elements may have used any of our builds. Put on one zero, their energies agreed within 0.13 meV per atom in nine of ten, but about one magnetic run in fifty ended in another state."}, "notes": ["A learned potential took the relaxation's first steps, and DFT finished it. No distortion of lower symmetry was looked for, except any that an order of spins or orbitals brings, so the crystal may be unstable against one.", "The hull is built from a list of measured and predicted phases of these elements, in the same method. Most of those were relaxed by a learned potential and then loosely by DFT, which in a few left the potential's cell as it was.", "The states at the Fermi level are averaged over about 0.1 eV.", "The formation energy is relative to bcc Ba, diamond Ge and black P (measured enthalpies usually start from red P or else from white P, which lies higher).", "Our list of phases has no other structure of this formula, so none was compared."], "caution": "Some of these results are doubtful; see the notes after them.", "structure": {"cell": {"a": 5.556, "c": 7.836}, "sites": [["Ba", "4i", 0, 0.5, 0.2564], ["Ge", "1a", 0, 0, 0], ["P", "1d", 0.5, 0.5, 0.5]], "relaxed_in": "r²SCAN", "before_relaxation": {"source": "a calculated one from the Alexandria database", "space_group": "P4/mmm", "cell": {"a": 5.591, "c": 7.903}, "sites": [["Ba", "4i", 0, 0.5, 0.2556], ["Ge", "1a", 0, 0, 0], ["P", "1d", 0.5, 0.5, 0.5]]}}, "values": {"formation_energy_eV_per_atom": -0.831, "energy_above_hull_meV_per_atom": 7, "cohesive_energy_eV_per_atom": 3.4, "band_gap_eV": 0.0, "states_at_fermi_level_per_eV_per_atom": 0.21, "unenhanced_sommerfeld_coefficient_mJ_per_K2_per_mol_of_atoms": 0.51, "density_g_per_cm3": 4.48, "volume_Å3_per_atom": 40.31, "magnetic_order": "ferromagnetic", "kind_of_order_is_decided_in_this_method": false, "net_moment_μB_per_formula_unit": 0.99, "dimensions_of_bonding": 3, "is_polar": false, "nearest_neighbours_Å": {"Ba–P": 3.37, "Ba–Ge": 3.43}, "neighbours": {"Ba": "2 P at 3.37 Å and 2 Ge at 3.43 Å [BaP₂Ge₂ tetrahedron]", "Ge": "8 Ba at 3.43 Å [cube]", "P": "8 Ba at 3.37 Å [PBa₈ cube]"}, "shortest_distances_of_other_pairs_Å": {"Ba–Ba": 3.82}, "lowest_mixture_of_other_formulas": [{"formula": "Ba2Ge", "space_group": "Pnma", "share_of_atoms": 0.5, "formation_energy_eV_per_atom": -0.64, "structure_is_from": "the Materials Project"}, {"formula": "Ba5P3", "space_group": "P6_3/mcm", "share_of_atoms": 0.444, "formation_energy_eV_per_atom": -1.168, "structure_is_by_analogy": true}, {"formula": "Ba", "share_of_atoms": 0.056}], "energy_above_that_mixture_meV_per_atom": 7}, "notes_on_the_results": {"notes": ["A rougher run with slight opposed spins ended close enough in energy to parallel spins that those may not be the lowest, so the kind of order isn't decided.", "The relaxed crystal is itself among the listed phases, one from Alexandria.", "DFT often gives a metal weak moments that the real one lacks, so this one's may not be real.", "Its electrons could fill whole bands, but these overlap the next by at least 1.07 eV."]}, "run_times": {"relaxation_and_ground_state": ["The learned potential PET-MAD, first guess at the structure, which DFT may not use (6 atoms): 10 s on 4 vCPUs (AMD EPYC).", "r²SCAN single point, 10 runs: from 6 s (6 atoms, 150 k-points, light settings) to 20 s (6 atoms, 150 k-points, spin-polarised, light settings) on 4 vCPUs (AMD EPYC), summing to 2.1 min.", "r²SCAN relaxation, 3 runs (6 atoms): from 7 s (392 k-points, 4 steps) to 17 s (392 k-points, spin-polarised, 4 steps) on 16 vCPUs (AMD EPYC), summing to 33 s.", "r²SCAN single point with band energies (6 atoms, 392 k-points, bands at 100 k-points, spin-polarised): 11 s on 16 vCPUs (AMD EPYC).", "r²SCAN single point with band energies (6 atoms, 392 k-points, bands at 3 k-points, spin-polarised): 19 s on 4 vCPUs (AMD EPYC).", "Together these used 22 vCPU-minutes."]}}